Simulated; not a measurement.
{"formula": "Sr2Pd3AlSn4", "space_group": "P-4m2", "property": "Mössbauer parameters", "of": {"nucleus": "119Sn"}, "method": {"name": "r²SCAN", "program": "dft", "known_error": "In our tests its isomer shifts missed 27 measured ones by 0.12 mm/s on average, and its splittings were typically a quarter off, and too large for tin(II)."}, "notes": ["The parameters are for atoms at rest. Velocities are for the γ ray of 23.87 keV. The splitting has the sign of eQVzz, for the excited level's tabulated quadrupole moment Q of −132 mb (Stone, IAEA, INDC(NDS)-0833, 2021). A site's number counts its element's sites in the structure's order.", "The isomer shift is against CaSnO₃ or SnO₂, from the density at the nucleus by a straight line that is fitted to the measured shifts of 27 sites. How well it ranks similar crystals hasn't been tested.", "Spin–orbit coupling is left out, which can move the gradients at and beside Sn. In our tests it moved some heavy elements' by next to nothing, and Bi's in Bi₂Se₃ by over half.", "Where the asymmetry is near 1, the signs and Vzz's axis say little."], "values": {"sites": {"Sn1": {"isomer_shift_mm_per_s": 1.84, "quadrupole_splitting_mm_per_s": 1.12, "Vzz_1e21_V_per_m2": -13.5, "asymmetry": 0, "Vzz_axis": "along c"}, "Sn2": {"isomer_shift_mm_per_s": 1.85, "quadrupole_splitting_mm_per_s": 0.92, "Vzz_1e21_V_per_m2": -11.0, "asymmetry": 0, "Vzz_axis": "along c"}, "Sn3": {"isomer_shift_mm_per_s": 1.82, "quadrupole_splitting_mm_per_s": -0.13, "Vzz_1e21_V_per_m2": 1.39, "asymmetry": 0.9, "Vzz_axis": "at right angles to c"}}, "mean_isomer_shift_mm_per_s": 1.83}, "structure": {"cell": {"a": 4.519, "c": 11.488}, "sites": [["Sr", "2g", 0, 0.5, 0.2513], ["Pd", "1a", 0, 0, 0], ["Pd", "2g", 0, 0.5, 0.6301], ["Al", "1b", 0.5, 0.5, 0], ["Sn", "1c", 0.5, 0.5, 0.5], ["Sn", "1d", 0, 0, 0.5], ["Sn", "2g", 0, 0.5, 0.8626]], "relaxed_in": "r²SCAN", "starting_structure": "a calculated one from the Alexandria database"}, "ground_state": {"method": "r²SCAN", "program": "dft", "energy_above_hull_meV_per_atom": 89, "magnetic_order": "none"}, "notes_on_the_results": {"notes": ["By Löwdin's projections, Sn1's valence shell holds 1.35 s and 2.72 p electrons, of which the p orbital along the axis of Vzz holds 1.05 electrons, and the two across it 0.83 each on average; Sn2's valence shell holds 1.36 s and 2.71 p electrons, of which the p orbital along the axis of Vzz holds 1.03 electrons, and the two across it 0.84 each on average; Sn3's valence shell holds 1.28 s and 2.89 p electrons, of which the p orbital along the axis of Vzz holds 1.00 electrons, and the two across it 0.95 each on average. These counts move charge from anions to cations, so they compare only between sites with like neighbours, and to about 0.03 electron. In our tests such counts followed large changes of a gradient, but not always those of about 10%. In a few test crystals an s electron was worth about +3.6 mm/s of shift, and a p electron −0.4."]}, "run_times": {"this_property": ["r²SCAN single point with electric field gradients (10 atoms, 1,620 k-points): 42 s on 16 vCPUs (Intel Xeon).", "r²SCAN single point with electric field gradients (10 atoms, 784 k-points): 68 s on 4 vCPUs (Intel Xeon).", "r²SCAN single point (10 atoms, 384 k-points): 66 s on 4 vCPUs (Intel Xeon).", "Together these used 20 vCPU-minutes."]}}